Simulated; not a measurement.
{"formula": "RbK3Na2Cl6", "space_group": "C2/m", "property": "band gap", "method": {"name": "HSE06, without phonons or spin–orbit coupling, but for the values that name the coupling", "program": "dft"}, "values": {"band_gap_eV": 6.38, "gap_type": "direct", "valence_top_at": "Γ", "conduction_bottom_at": "Γ", "least_direct_gap_eV": 6.38, "band_gap_with_spin_orbit_eV": 6.34}, "structure": {"cell": {"a": 18.722, "b": 4.294, "c": 8.668, "beta": 103.28}, "sites": [["Rb", "2a", 0, 0, 0], ["K", "2c", 0, 0, 0.5], ["K", "4i", 0.3364, 0, 0.1697], ["Na", "4i", 0.3283, 0, 0.6573], ["Cl", "4i", 0.1719, 0, 0.1064], ["Cl", "4i", 0.1726, 0, 0.5697], ["Cl", "4i", 0.4891, 0, 0.7332]], "relaxed_in": "r²SCAN+rVV10", "starting_structure": "a calculated one from the Alexandria database"}, "ground_state": {"method": "r²SCAN+rVV10", "program": "dft", "energy_above_hull_meV_per_atom": 36, "band_gap_eV": 5.62, "magnetic_order": "none"}, "notes_on_the_results": {"notes": ["The gap with spin–orbit coupling is HSE06's, less the 0.04 eV that the coupling takes from the gap in r²SCAN on this structure."], "on_the_method": {"known_error": "In our tests on 19 halides to which it gave over 6 eV, HSE06 was 2 eV narrower than the measured gap on average."}}, "run_times": {"this_property": ["HSE06 single point with band energies (12 atoms, 25 k-points, bands at 5 k-points): 19 s on 16 vCPUs (Intel Xeon).", "r²SCAN single point, 2 runs (12 atoms): 10 s (36 k-points) and 28 s (135 k-points) on 4 vCPUs (Intel Xeon).", "r²SCAN single point with band energies (12 atoms, 36 k-points, bands at 64 k-points): 13 s on 16 vCPUs (Intel Xeon).", "r²SCAN single point with band energies (12 atoms, 36 k-points, bands at 5 k-points): 12 s on 4 vCPUs (Intel Xeon).", "r²SCAN+SOC single point with band energies (12 atoms, 36 k-points, with a search for the band edges over many further k-points): 6 s on 16 vCPUs (AMD EPYC).", "Together these used 13 vCPU-minutes.", "Of these, the runs added for a study of the band edges with spin–orbit coupling (methods run: r²SCAN, r²SCAN+SOC) used 8.4 vCPU-minutes.", "A calculation may also rest on runs that weren't added for it."]}}